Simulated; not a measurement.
{"property": "the formation energy and dipole of a step, from a vicinal face", "crystal": "hcp Co", "terrace": "(10-11)", "step": "the step along [1-210] (that of faces tilted towards (10-10))", "vicinal_face": "(20-21)", "PBEsol_sizes_ang": {"terraces' width": 7.98, "step's period": 2.45, "step's height": 1.87}, "series": ["The step along [1-210] (that of faces tilted towards (10-10)) on Co(10-11), by the terraces' width", "The step along [1-210] (that of faces tilted towards (10-10)) between (10-11) terraces, on the (20-21) faces of hcp crystals, by the crystal"], "method": "Plane-wave PAW DFT in VASP 6.6.1, in r²SCAN+rVV10, PBEsol, RPBE and LDA, with the dataset Co (made for PBE), a cutoff of 400 eV and 0.3 eV of first-order Methfessel–Paxton smearing, from which the energies are extrapolated to none. In rVV10, b is 11.95. PBEsol relaxed the atoms, keeping their symmetry, until no force passed 0.010 eV/Å, with rough real-space projectors and 39 k-points in the whole zone. Each method's energy is a single point on that structure, stretched to the method's own bulk lattice, on 189 k-points in PBEsol and as dense a mesh in the others. Each slab's energy includes a small correction for the truncation of its Ewald sum. The runs began ferromagnetic, with collinear spins. There is no spin–orbit, zero-point or thermal term. No reconstruction was tried, though some real faces and edges have one.", "definitions": "A vicinal face is a regular staircase of terraces and steps, each one layer high. The step's energy is the face's energy less that of its terraces, for each period or length of step, so it includes the steps' interaction at this spacing. The terraces' part is read from a straight line through the energies of relaxed flat slabs of 4 to 14 layers, whose single points have 987 k-points, at as many Co atoms for the area projected on the terrace. That fit, and the mean that gives the terrace's work function, weight the thicker slabs more. A layer is a close pair of atomic planes, and the terrace ends in a whole pair. No rotation maps this terrace onto itself, so of two steps that descend opposite ways along its mirror line, only the sum of the energies is free of convention. Each one's own depends on our counting the terraces' area by perpendicular projection. The edge can end at different rows of atoms, and 2 such endings are given, from the lowest in PBEsol up. The dipole is the fall in the work function from the flat terrace's, times the face's area for each period of step and the vacuum's permittivity, and is positive with its positive end outward. Each slab was cut from the bulk crystal with a centre of inversion, so that its two faces are alike, and no atom is held. Lengths are in Å, and atoms are listed from the outermost in. Neighbours are those within 2.92 Å as cut. An atom's move and the mean change in its distances to them are from the slab as cut. Its d centre is the mean energy of its filled d states, relative to the Fermi level. Its moment is that within its PAW sphere.", "known_errors": "This method missed our check against 13 measured step energies, some of which are free energies at high temperature. r²SCAN+rVV10's median error was 17% (PBEsol 11%, LDA 14%, RPBE 41%), within our mark of 20%, but only 61% of clearly different pairs came in the right order, where we asked for 80%. Its eight values on Cu, Ag, Pt and Pb were all within 20%, and two on TiN(100) within 31%. On Nb(110) it was five times the measured value, whose surface probably held oxygen. Its dipoles were 28% under the measured one on Cu(111), and 76% under on Pt(111). In PBEsol tests, steps' energies on Cu(111), Cu(100), Ru(0001), Mo(110) and Ir(111) stayed within ±1.5% in slabs 16 to 24 Å thick. Al's were up to 17% higher at 18 Å than at 24 Å with a denser k-mesh and wider smearing, and their dipoles were up to 3.5 times as large, or of the other sign. From 24 to 36 Å, four of Al's then stayed within ±3%, though their dipoles still moved by 10 to 28%. One on Ir(110) varied by ±9% from 18 to 30 Å, one on Pb(100) by ±10% from 18 to 24 Å, and one on Pb(111) by ±13% from 18 to 36 Å. On wide terraces of Cu and Ag, a k-mesh 1.7 times as dense each way moved them by 1 to 3%. Relaxing in each method moved those on Cu, Ru, Mo and TiN(100) by at most 0.5%. None of 13 steps found a lower structure when shaken in a cell twice as long. For cobalt, r²SCAN+rVV10 may be unreliable. Unlike PBEsol, RPBE and the LDA, it puts the fcc crystal below the hcp one in our runs, and its energies of steps on fcc Co(100) are 53 to 71% above PBEsol's.", "endings": [{"ending": "the first, in which the atom with fewest neighbours is Co, with 8", "step_energy_meV_per_period": {"r²SCAN+rVV10": 99, "PBEsol": 103, "RPBE": 65, "LDA": 122}, "step_energy_meV_per_ang": {"r²SCAN+rVV10": 40.0, "PBEsol": 42.0, "RPBE": 26.0, "LDA": 50.2}, "agreement": "The methods agree on its sign, and their range is 58% of their mean.", "changes_in_PBEsol's_energy_per_period_in_numerical_checks": {"a slab about 13 Å thick in place of 18": "-1 meV (1%)", "a k-mesh about 1.25 times as coarse each way": "+1 meV (1%)", "the two flat slabs of the nearest thicknesses in place of the line through all": "+0 meV (0%)"}, "vicinal_face's_surface_energy_J_per_m2": {"r²SCAN+rVV10": 2.836, "PBEsol": 2.855, "RPBE": 2.138, "LDA": 3.118}, "vicinal_face's_work_function_eV": {"r²SCAN+rVV10": 4.82, "PBEsol": 4.88, "RPBE": 4.54, "LDA": 5.18}, "step_dipole_debye_per_period": {"r²SCAN+rVV10": 0.007, "PBEsol": 0.039, "RPBE": 0.027, "LDA": 0.039}, "in_PBEsol": {"missing_neighbours_per_period_beyond_the_terraces'": 0.56, "estimate_from_the_terrace's_energy_and_square_roots_of_neighbour_counts_meV_per_period": 149, "fall_in_the_step's_energy_by_relaxation_meV_per_period": 23, "slab": {"face": "(20-21)", "atoms": {"Co": 34}, "thickness_in_the_terrace's_layers": 9.6, "cell_ang": [[2.454, 0.0, 0.0], [1.227, 8.202, 0.0], [0.0, 0.0, 28.6]], "upper_face's_atoms_that_lack_neighbours": ["Co at 2.45 7.32 22.52; 8 neighbours; moved by +0.00 -0.03 -0.08; bonds -1.2%; d centre -2.01 eV; 1.74 μB", "Co at 1.23 5.24 22.36; 8 neighbours; moved by +0.00 -0.01 -0.07; bonds -1.1%; d centre -2.03 eV; 1.77 μB", "Co at 1.23 2.97 21.58; 9 neighbours; moved by +0.00 +0.00 +0.01; bonds -0.3%; d centre -2.06 eV; 1.74 μB", "Co at 2.45 0.89 21.43; 10 neighbours; moved by +0.00 +0.01 +0.04; bonds -0.1%; d centre -2.10 eV; 1.66 μB"]}}}, {"ending": "the second, in which the atom with fewest neighbours is Co, with 6", "step_energy_meV_per_period": {"r²SCAN+rVV10": 404, "PBEsol": 495, "RPBE": 383, "LDA": 547}, "step_energy_meV_per_ang": {"r²SCAN+rVV10": 163.9, "PBEsol": 201.7, "RPBE": 152.3, "LDA": 225.2}, "agreement": "The methods agree on its sign, and their range is 36% of their mean.", "changes_in_PBEsol's_energy_per_period_in_numerical_checks": {"a slab about 13 Å thick in place of 18": "-1 meV (0%)", "a k-mesh about 1.25 times as coarse each way": "+1 meV (0%)", "the two flat slabs of the nearest thicknesses in place of the line through all": "+0 meV (0%)"}, "vicinal_face's_surface_energy_J_per_m2": {"r²SCAN+rVV10": 3.075, "PBEsol": 3.167, "RPBE": 2.378, "LDA": 3.464}, "vicinal_face's_work_function_eV": {"r²SCAN+rVV10": 4.45, "PBEsol": 4.56, "RPBE": 4.24, "LDA": 4.86}, "step_dipole_debye_per_period": {"r²SCAN+rVV10": 0.206, "PBEsol": 0.212, "RPBE": 0.196, "LDA": 0.206}, "change_in_PBEsol's_dipole_on_the_thinner_slab": "-0.004 debye (2%)", "in_PBEsol": {"missing_neighbours_per_period_beyond_the_terraces'": 2.56, "estimate_from_the_terrace's_energy_and_square_roots_of_neighbour_counts_meV_per_period": 825, "fall_in_the_step's_energy_by_relaxation_meV_per_period": 90, "slab": {"face": "(20-21)", "atoms": {"Co": 34}, "thickness_in_the_terrace's_layers": 9.6, "cell_ang": [[2.454, 0.0, 0.0], [1.227, 8.202, 0.0], [0.0, 0.0, 29.3]], "upper_face's_atoms_that_lack_neighbours": ["Co at 1.84 7.40 23.16; 6 neighbours; moved by +0.00 -0.05 -0.13; bonds -2.7%; d centre -2.02 eV; 1.86 μB", "Co at 1.84 5.19 22.40; 9 neighbours; moved by +0.00 +0.03 -0.04; bonds -0.8%; d centre -2.06 eV; 1.70 μB", "Co at 0.61 3.08 22.22; 8 neighbours; moved by +0.00 +0.02 -0.04; bonds -0.8%; d centre -2.01 eV; 1.78 μB", "Co at 0.61 0.81 21.50; 10 neighbours; moved by +0.00 +0.02 +0.09; bonds +0.2%; d centre -2.12 eV; 1.70 μB"]}}}], "terrace's_surface_energy_J_per_m2": {"r²SCAN+rVV10": 2.836, "PBEsol": 2.848, "RPBE": 2.146, "LDA": 3.101}, "terrace's_work_function_eV": {"r²SCAN+rVV10": 4.83, "PBEsol": 4.96, "RPBE": 4.58, "LDA": 5.25}, "bulk_lattices_ang": {"r²SCAN+rVV10": {"a": 2.465, "c": 4.004}, "PBEsol": {"a": 2.454, "c": 3.961}, "RPBE": {"a": 2.514, "c": 4.067}, "LDA": {"a": 2.43, "c": 3.918}}, "bulk_moments_muB": {"r²SCAN+rVV10": 1.8, "PBEsol": 1.59, "RPBE": 1.66, "LDA": 1.51}, "doubts": ["Some of these results are doubtful; see the notes after them."], "notes_on_the_results": {"doubts": ["Of the second ending: The single points leave forces of up to 0.43 eV/Å in r²SCAN+rVV10, so relaxing further in that method would change the energy more than usual."]}, "run_times": ["r²SCAN+rVV10 fit of a bulk lattice, in VASP (2 atoms): 2,502 s on 16 vCPUs (AMD EPYC).", "PBEsol fit of a bulk lattice, in VASP (2 atoms): 775 s on 16 vCPUs (AMD EPYC).", "RPBE fit of a bulk lattice, in VASP (2 atoms): 839 s on 16 vCPUs (AMD EPYC).", "LDA fit of a bulk lattice, in VASP (2 atoms): 757 s on 16 vCPUs (AMD EPYC).", "PBEsol relaxation of a slab, in VASP, 2 runs (34 atoms): 533 to 903 s each on 32 vCPUs (AMD EPYC).", "r²SCAN+rVV10 single point of a slab, in VASP, 2 runs (34 atoms): 6,091 to 6,137 s each on 32 vCPUs (AMD EPYC).", "PBEsol relaxation of a slab, in VASP, 13 runs (8 to 28 atoms): 657 to 7,277 s each on 16 vCPUs (AMD EPYC, Intel Xeon).", "r²SCAN+rVV10 single point of a slab, in VASP, 13 runs (8 to 28 atoms): 2,166 to 33,073 s each on 16 vCPUs (AMD EPYC, Intel Xeon).", "PBEsol relaxation of a slab, in VASP, which ended unfinished, 3 runs (26 to 28 atoms): 7,370 to 7,522 s each on 16 vCPUs (AMD EPYC, Intel Xeon).", "PBEsol single point of a slab, in VASP, 4 runs (34 atoms): 1,147 to 2,796 s each on 32 vCPUs (AMD EPYC).", "PBEsol single point of a slab, in VASP, 16 runs (8 to 28 atoms): 948 to 14,544 s each on 16 vCPUs (AMD EPYC, Intel Xeon).", "RPBE single point of a slab, in VASP, 2 runs (34 atoms): 2,938 to 5,379 s each on 32 vCPUs (AMD EPYC).", "RPBE single point of a slab, in VASP, 11 runs (8 to 28 atoms): 666 to 13,649 s each on 16 vCPUs (AMD EPYC).", "LDA single point of a slab, in VASP, 2 runs (34 atoms): 2,347 to 2,471 s each on 32 vCPUs (AMD EPYC, Intel Xeon).", "LDA single point of a slab, in VASP, 14 runs (8 to 28 atoms): 484 to 13,842 s each on 16 vCPUs (AMD EPYC, Intel Xeon)."]}